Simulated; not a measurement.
{"material": "amorphous As₄₉Ge₂₁Te₂₀S₁₀", "nominal_atomic_percent": {"As": 49.0, "Ge": 21.0, "S": 10.0, "Te": 20.0}, "how_its_cells_were_made": "A learned potential (a NEP) cooled 6 melts of about 100 atoms (starting temperature 1200 K) at 0.7 K/ps, under 0.3 GPa, and another, PET-MAD, annealed them. VASP, in r²SCAN+rVV10 without spin, then relaxed each glass's atoms and volume at 0 K. The melts were cooled under a load, which was chosen to bring six trial glasses near their measured densities. So fast a quench leaves more disorder than a real glass has, and the composition may really crystallise or unmix.", "cell": "Number 5 of 6. One cell's values scatter about the glass's.", "atoms_in_the_cell": {"As": 48, "Ge": 21, "S": 10, "Te": 20}, "structure": {"method": "A learned potential's quench, last relaxed in r²SCAN+rVV10 by our DFT code.", "cubic_cell_side_angstrom": 14.071, "positions_angstrom": {"As": [[1.65, 13.3, 9.52], [1.46, 6.38, 13.63], [4.83, 3.81, 11.5], [1.46, 3.45, 5.2], [13.89, 1.29, 7.39], [4.38, 11.57, 5.03], [3.94, 7.22, 2.57], [6.36, 6.9, 7.85], [3.25, 2.24, 7.7], [1.5, 3.43, 9.12], [8.94, 0.83, 5.35], [1.99, 12.13, 4.9], [9.17, 8.22, 11.5], [0.97, 10.19, 14.02], [12.56, 2.09, 3.79], [10.62, 7.7, 2.52], [13.66, 6.15, 11.99], [8.15, 4.57, 10.17], [13.07, 3.17, 6.02], [6.39, 10.68, 9.54], [7.67, 13.89, 9.03], [5.19, 4.74, 7.58], [10.28, 11.51, 10.62], [8.99, 11.8, 12.69], [11.62, 6.21, 13.35], [1.0, 10.15, 3.67], [1.88, 1.16, 6.0], [4.81, 12.84, 7.14], [7.69, 1.62, 7.34], [7.09, 12.01, 7.57], [0.47, 7.13, 1.67], [3.77, 0.5, 9.42], [13.95, 8.49, 11.14], [13.27, 13.84, 4.12], [13.28, 9.49, 5.23], [10.05, 13.25, 8.89], [0.73, 2.82, 2.93], [5.11, 5.93, 4.41], [5.49, 0.94, 6.19], [6.12, 3.36, 9.48], [12.82, 10.0, 12.82], [2.02, 8.55, 12.48], [5.45, 7.62, 10.07], [3.82, 6.0, 11.07], [13.34, 12.08, 11.3], [8.38, 5.41, 7.9], [6.76, 0.11, 4.26], [12.35, 13.73, 6.43]], "Ge": [[2.94, 2.38, 10.87], [10.06, 13.94, 13.23], [6.68, 2.34, 3.18], [12.51, 13.9, 12.67], [11.32, 12.87, 2.97], [2.54, 8.34, 4.28], [4.59, 10.69, 0.93], [10.63, 1.35, 9.96], [7.17, 7.62, 1.48], [10.32, 6.98, 8.22], [11.44, 9.75, 3.58], [6.65, 11.91, 11.79], [12.43, 7.99, 0.78], [13.69, 4.95, 2.32], [1.41, 12.04, 12.43], [7.3, 6.63, 11.31], [8.7, 9.87, 9.72], [13.48, 7.06, 5.33], [5.6, 14.02, 0.44], [1.39, 11.94, 7.34], [1.7, 0.1, 13.69]], "S": [[1.79, 2.2, 12.79], [13.69, 0.16, 0.51], [2.78, 11.68, 10.68], [12.14, 11.07, 1.85], [5.46, 8.93, 2.46], [12.32, 5.61, 4.07], [10.77, 7.08, 10.41], [13.2, 11.86, 7.37], [5.29, 13.69, 12.3], [1.62, 6.57, 5.3]], "Te": [[5.7, 9.65, 12.77], [8.98, 1.88, 11.99], [9.8, 11.52, 4.61], [9.09, 9.22, 0.99], [2.88, 5.65, 8.65], [3.28, 0.09, 1.7], [4.36, 3.59, 3.48], [4.17, 9.23, 6.27], [12.92, 1.85, 11.08], [9.86, 0.55, 1.67], [6.83, 2.24, 0.56], [8.82, 3.29, 4.37], [12.85, 6.35, 7.78], [12.0, 4.01, 0.59], [6.34, 5.93, 13.74], [7.64, 6.34, 3.72], [10.58, 2.82, 7.86], [9.65, 9.31, 7.35], [6.87, 12.05, 1.49], [2.04, 9.45, 8.02]]}}, "density": {"method": "The volume that VASP's r²SCAN+rVV10 gave after the learned potential's quench.", "known_error": "It was about 4% under the measured density in 32 chalcogenide glasses and films.", "g_per_cm3": 4.76}, "thermal_conductivity": {"method": "Calculated by the harmonic theory of Allen and Feldman, in r²SCAN+rVV10 without spin, by our plane-wave PAW DFT code. That relaxed the cell's atoms again at its volume, to 0.003 eV/Å, and found its force constants by perturbation theory, at 300 eV and Γ. They were interpolated to 4×4×4 wavevectors, with the long-ranged forces of the Born charges. A mode's diffusivity sums its couplings to the others by the heat flux, and we gave that sum's delta function a Gaussian's standard deviation of 0.47 meV, which is four spacings of the lower half of the modes. The modes have Bose–Einstein statistics, and the structure is frozen at every temperature. Anharmonicity, the long free paths of sound waves, any electrons' heat and a film's interfaces are left out.", "known_error": "It usually reads low, and it failed its check on changes. For about 35 chalcogenide glasses and films at room temperature, it gave a median of about 0.75 of the measured value, and 0.6 to 1.15 for eight in ten. Most bulk selenides read about 0.7, as did Ge₂Sb₂Te₅, the best-measured film, while one laboratory's films and two Te-rich glasses mostly read high. It followed the changes among bulk Ge–Ga–Se glasses, but among like tellurides it did worse than assuming none. Other temperatures are unchecked, and many such glasses soften or crystallise below 600 K.", "at_300_k_w_per_m_k": 0.149, "along_x_y_and_z_at_300_k_w_per_m_k": [0.136, 0.169, 0.14], "by_temperature_w_per_m_k": {"100 K": 0.133, "150 K": 0.142, "200 K": 0.146, "250 K": 0.147, "300 K": 0.149, "400 K": 0.15, "500 K": 0.15, "600 K": 0.15}}, "dielectric_response": {"method": "Perturbation theory in r²SCAN+rVV10 by our DFT code, on one shifted k-point, with the ions' part from the harmonic modes at Γ. One soft mode can dominate that part in a cell.", "known_error": "These weren't checked against measurements, and defect levels in a quenched cell's gap can inflate them. In 99 chalcogenide cells the electronic constant was a median 6% above that of a method in VASP, and the static one 9%. In this cell, the program warned that the k-points may be too few for this response.", "electronic_dielectric_constant": 13.3, "static_dielectric_constant": 17.5, "mean_born_charges_e": {"As": -0.02, "Ge": 1.94, "S": -1.98, "Te": -1.0}}, "run_times": ["r²SCAN+rVV10 relaxation, perturbation theory with a field and Allen–Feldman sums in our DFT code (99 atoms): 892 s on 16 vCPUs (AMD EPYC)."]}